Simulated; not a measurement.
{"formula": "HfZrO4", "space_group": "P4/nbm", "property": "elastic stiffness", "method": {"name": "r²SCAN, from the stresses under small strains with the atoms relaxed, at 0 K", "program": "dft", "known_error": "In our tests of r²SCAN on semiconductors and insulators without moments, the bulk modulus was typically 6% from the measured one (167 crystals), and the shear modulus 4%, mostly too high (57)."}, "notes": ["The values leave out spin–orbit coupling.", "The remaining notes are on the crystal's structure and ground state.", "The gap in r²SCAN is typically 20 to 30% too narrow, by our tests."], "caution": "Some of these results are doubtful; see the notes after them.", "values": {"bulk_modulus_GPa": null, "shear_modulus_GPa": null, "young_modulus_GPa": null, "poisson_ratio": null, "elastically_stable": null, "elastic_constants_GPa": null, "density_g_per_cm3": 8.35}, "structure": {"origin_choice": 2, "cell": {"a": 5.111, "c": 5.081}, "sites": [["Hf", "2a", 0.25, 0.25, 0], ["Zr", "2d", 0.75, 0.25, 0.5], ["O", "8m", 0.0308, 0.9692, 0.243]], "relaxed_in": "r²SCAN", "starting_structure": "a calculated one from the Alexandria database"}, "ground_state": {"method": "r²SCAN", "program": "dft", "energy_above_hull_meV_per_atom": 49, "magnetic_order": "none"}, "notes_on_the_results": {"notes": ["A strain of about 1% moves atoms by up to 0.22 Å, and that cell ends about 9 meV per atom below the relaxed crystal. So the crystal is unstable, or only a small barrier keeps it from a lower structure, and there are no reliable elastic constants. Atoms of the site O move furthest, one of them roughly along [110], under the strain ε₂ = +1%, ε₅ = −1.5% (x along a and y in the plane of a and b).", "A linear fit to the stresses all the same gives, in GPa, C₁₁ = 16.7, C₁₂ = 492, C₁₃ = 103, C₃₃ = 520, C₄₄ = 54.2, C₆₆ = 59.9 (atoms relaxed under strains of about 1%, x along a and y in the plane of a and b). By those the crystal would be mechanically unstable. These numbers may be far off, and don't count as results.", "That fit includes the lower structure's stress, so its numbers aren't this crystal's.", "The remaining notes are on the crystal's structure and ground state.", "Another structure of this formula, one from the Materials Project in space group I4_1md, lies 11 meV per atom below the crystal."]}, "run_times": {"this_property": ["r²SCAN relaxation in a fixed cell for the elastic constants, 2 runs (12 atoms, 128 k-points, 7 steps): 11 to 12 s each on 16 vCPUs (AMD EPYC).", "r²SCAN relaxation in a fixed cell for the elastic constants, 2 runs (12 atoms, 128 k-points, 4 steps): 19 to 21 s each on 4 vCPUs (AMD EPYC).", "Together these used 8.8 vCPU-minutes."]}}